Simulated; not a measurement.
{"formula": "Cs2LiAl3F12", "space_group": "R-3m", "property": "point defect", "of": {"defect": "Mg on Li's site"}, "method": {"name": "DD-RSH-CAM supercell at one k-point, with the atoms held where r²SCAN left them after a search in PBEsol, and corrected for its size", "program": "VASP 6.6.1, with our DFT code for the band gap and the permittivities, and pydefect 0.10.1 for the correction", "known_error": "Seventeen donors' levels were 0.19 eV from measured ones on average, but the six deeper than 0.1 eV were 0.4 off and the worst 1.7."}, "notes": ["Charges from +1 to −1 were calculated, in a supercell of 72 atoms whose images lie 9.9 Å apart. There, at one mean-value k-point, away from Γ, VASP relaxed eight defect structures with PBEsol, and then, with r²SCAN, the best at each charge that the defect held. A relaxation stops, often at its first step in the second functional, once it is predicted to gain under 4 meV more in the first or 8 meV in the second, and that gain is counted. One that runs out of steps may have up to 50 meV left. The size correction (after Kumagai and Oba) uses a static permittivity of 5.5 to 8.2 by axis.", "The remaining notes are on the crystal's structure and ground state.", "The gap of a halide in r²SCAN is typically 25 to 35% too narrow, by our tests."], "caution": "Some of these results are doubtful; see the notes after them.", "structure": {"cell": {"a": 6.974, "c": 17.488}, "sites": [["Cs", "6c", 0, 0, 0.373], ["Li", "3a", 0, 0, 0], ["Al", "9d", 0.5, 0, 0.5], ["F", "18h", 0.1255, 0.8745, 0.1821], ["F", "18h", 0.1385, 0.8615, 0.9317]], "relaxed_in": "r²SCAN", "starting_structure": "a measured one from the Crystallography Open Database"}, "values": {"stable_charges": null, "transition_levels": null}, "ground_state": {"method": "r²SCAN", "program": "our DFT code", "energy_above_hull_meV_per_atom": 0, "magnetic_order": "none"}, "notes_on_the_results": {"notes": ["VASP then ran DD-RSH-CAM on three of the defect's structures and on the perfect cell, with the atoms held. Those are the states that were stable in r²SCAN or might become so, and the hybrid hasn't tested any other charge. The valence-band top is the perfect cell's highest level, moved by r²SCAN's step from its k-point to the true top, and the gap of 14.0 eV is DD-RSH-CAM's by our DFT code. DD-RSH-CAM's share of exact exchange falls from 100% at short range to 48% at long range, which is the inverse of the crystal's electronic permittivity, and is half way between at 0.3 Å.", "Its levels in DD-RSH-CAM aren't settled, since not every run finished soundly.", "Counting from the valence-band top, the study from r²SCAN's energies, in HSE06's gap of 9.6 eV, has (+1/0) at 8.70 eV; (0/−1) at 8.90 eV. That puts (+1/0) 0.91 eV and (0/−1) 0.72 eV below HSE06's conduction-band bottom. That study's energy at a charge of 0 isn't plain r²SCAN's, whose self-interaction tends to spread a carrier. The trapped electron's energy is taken from its orbital, as calculated in the same structure without that carrier. Not all of that study's levels are settled.", "These further numbers aren't settled. By DD-RSH-CAM's own states, at +1 and −1, (+1/−1) lies 1.90 eV below the conduction-band bottom."]}, "run_times": {"this_property": ["Our DFT code, r²SCAN DFPT permittivity and Born charges with their ground state (18 atoms, 50 k-points, further k-points of its own for the field's response): 17 s on 4 vCPUs (Intel Xeon 6975P-C).", "Our DFT code, RPA@r²SCAN dielectric matrix at one q-point with its ground state (18 atoms, 4 k-points, 1,024 empty bands, 150 eV screening cutoff): 16 s on 16 vCPUs (Intel Xeon).", "Our DFT code, DD-RSH-CAM single point (18 atoms, 3×3×3 k-mesh): 23 s on 16 vCPUs (AMD EPYC).", "Our DFT code, DD-RSH-CAM's screened stand-in single point with band energies (18 atoms, 3×3×3 k-mesh, bands at 1 k-point): 29 s on 16 vCPUs (Intel Xeon).", "Our DFT code, r²SCAN single point (18 atoms, 50 k-points): 7 s on 4 vCPUs (AMD EPYC).", "Our DFT code, HSE06 single point with band energies (18 atoms, 3×3×3 k-mesh, bands at 1 k-point): 25 s on 16 vCPUs (AMD EPYC).", "Our DFT code, r²SCAN single point with band energies (18 atoms, 108 k-points, bands at 4 k-points): 10 s on 4 vCPUs (AMD EPYC).", "Our DFT code, r²SCAN DFPT Γ-point phonons, permittivity and Born charges with their ground state (18 atoms, 50 k-points, further k-points of its own for the field's response): 27 s on 16 vCPUs (AMD EPYC).", "pydefect, finite-size charge corrections, 14 runs: 2 to 5 s each on 4 vCPUs, summing to 37 s.", "Its runs, timed or not, include those on the perfect crystal, and the semilocal search for the defect's structures."]}}